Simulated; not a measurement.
{"formula": "Cs2Te3", "space_group": "Cmc2_1", "property": "infrared spectrum", "method": {"name": "r²SCAN+rVV10, from the harmonic vibrations at Γ and the Born charges, with the response to a field in r²SCAN", "program": "dft", "known_error": "In our tests of r²SCAN on 200 measured infrared and Raman lines of 41 crystals, half of the frequencies were within 1.6% and nine in ten within 7%, soft ones worst, but no intensity was compared with a measurement."}, "notes": ["By symmetry, the optical modes are 6A2, seen in Raman spectra alone; and 8A1 + 5B1 + 8B2, seen in both Raman and infrared spectra.", "Only a few kinds of bond are examined in naming a mode's motion, so it may also stretch others.", "The lines are at their harmonic, transverse frequencies. Stability away from Γ wasn't calculated. Intensities are areas, averaged over directions and for a mole of the formula as it's written. A relative one has the largest as 100, and is null where symmetry forbids the line. Brackets give the direction of the field that is absorbed. Only the main shares of the kinetic energy are given.", "The values leave out spin–orbit coupling.", "The remaining notes are on the crystal's structure and ground state.", "Without spin–orbit coupling, a narrow gap in r²SCAN+rVV10 of a compound of Sb, Te, Hg or Tl can be too wide as well as too narrow."], "structure": {"cell": {"a": 8.581, "b": 12.132, "c": 8.567}, "sites": [["Cs", "4a", 0, 0.0802, 0], ["Cs", "4a", 0, 0.4095, 0.2168], ["Te", "4a", 0, 0.2808, 0.6539], ["Te", "8b", 0.2495, 0.3326, 0.8516]], "relaxed_in": "r²SCAN+rVV10", "starting_structure": "a calculated one from the Materials Project"}, "values": {"infrared_active_lines": 21, "strongest_line_cm-1": 147, "its_intensity_km_per_mol": 190, "total_intensity_km_per_mol": 390, "highest_polar_longitudinal_frequency_cm-1": 167, "lines": [{"frequency_cm-1": 27, "symmetry": "B1 (∥ a)", "relative_intensity": 0, "raman_active": true, "kinetic_energy": "Te 51%, Cs 49%"}, {"frequency_cm-1": 32, "symmetry": "A1 (∥ c)", "relative_intensity": 0, "raman_active": true, "kinetic_energy": "Te 58%, Cs 42%", "motion": "shifts Te₃ groups"}, {"frequency_cm-1": 35, "symmetry": "A2", "relative_intensity": null, "raman_active": true, "kinetic_energy": "Te 60%, Cs 40%"}, {"frequency_cm-1": 40, "symmetry": "B1 (∥ a)", "relative_intensity": 5, "raman_active": true, "kinetic_energy": "Te 67%, Cs 33%"}, {"frequency_cm-1": 42, "symmetry": "A2", "relative_intensity": null, "raman_active": true, "kinetic_energy": "Cs 75%, Te 25%"}, {"frequency_cm-1": 44, "symmetry": "B2 (∥ b)", "relative_intensity": 0, "raman_active": true, "kinetic_energy": "Te 58%, Cs 42%"}, {"frequency_cm-1": 48, "symmetry": "A2", "relative_intensity": null, "raman_active": true, "kinetic_energy": "Te 55%, Cs 45%"}, {"frequency_cm-1": 50, "symmetry": "B2 (∥ b)", "relative_intensity": 0, "raman_active": true, "kinetic_energy": "Cs 72%, Te 28%"}, {"frequency_cm-1": 53, "symmetry": "A1 (∥ c)", "relative_intensity": 3, "raman_active": true, "kinetic_energy": "Cs 79%, Te 21%"}, {"frequency_cm-1": 57, "symmetry": "A1 (∥ c)", "relative_intensity": 0, "raman_active": true, "kinetic_energy": "Cs 93%"}, {"frequency_cm-1": 60, "symmetry": "B2 (∥ b)", "relative_intensity": 3, "raman_active": true, "kinetic_energy": "Cs 90%"}, {"frequency_cm-1": 61, "symmetry": "A1 (∥ c)", "relative_intensity": 1, "raman_active": true, "kinetic_energy": "Cs 54%, Te 46%"}, {"frequency_cm-1": 63, "symmetry": "A2", "relative_intensity": null, "raman_active": true, "kinetic_energy": "Te 85%", "motion": "turns Te₃ groups"}, {"frequency_cm-1": 66, "symmetry": "B2 (∥ b)", "relative_intensity": 0, "raman_active": true, "kinetic_energy": "Cs 52%, Te 48%"}, {"frequency_cm-1": 69, "symmetry": "A1 (∥ c)", "relative_intensity": 3, "raman_active": true, "kinetic_energy": "Te 92%", "motion": "turns Te₃ groups"}, {"frequency_cm-1": 70, "symmetry": "B1 (∥ a)", "relative_intensity": 4, "raman_active": true, "kinetic_energy": "Te 60%, Cs 40%"}, {"frequency_cm-1": 72, "symmetry": "A2", "relative_intensity": null, "raman_active": true, "kinetic_energy": "Te 75%, Cs 25%", "motion": "turns Te₃ groups"}, {"frequency_cm-1": 79, "symmetry": "B1 (∥ a)", "relative_intensity": 3, "raman_active": true, "kinetic_energy": "Te 64%, Cs 36%"}, {"frequency_cm-1": 81, "symmetry": "B2 (∥ b)", "relative_intensity": 17, "raman_active": true, "kinetic_energy": "Cs 55%, Te 45%"}, {"frequency_cm-1": 83, "symmetry": "A1 (∥ c)", "relative_intensity": 16, "raman_active": true, "kinetic_energy": "Te 64%, Cs 36%"}, {"frequency_cm-1": 90, "symmetry": "B2 (∥ b)", "relative_intensity": 2, "raman_active": true, "kinetic_energy": "Te 89%"}, {"frequency_cm-1": 90, "symmetry": "A1 (∥ c)", "relative_intensity": 3, "raman_active": true, "kinetic_energy": "Te 54%, Cs 46%"}, {"frequency_cm-1": 96, "symmetry": "B2 (∥ b)", "relative_intensity": 3, "raman_active": true, "kinetic_energy": "Te 64%, Cs 36%"}, {"frequency_cm-1": 147, "symmetry": "B1 (∥ a)", "relative_intensity": 100, "raman_active": true, "kinetic_energy": "Te 100%", "motion": "stretches Te–Te antisymmetrically"}, {"frequency_cm-1": 151, "symmetry": "A1 (∥ c)", "relative_intensity": 38, "raman_active": true, "kinetic_energy": "Te 100%", "motion": "stretches Te–Te symmetrically"}, {"frequency_cm-1": 162, "symmetry": "A2", "relative_intensity": null, "raman_active": true, "kinetic_energy": "Te 100%", "motion": "stretches Te–Te antisymmetrically"}, {"frequency_cm-1": 165, "symmetry": "B2 (∥ b)", "relative_intensity": 3, "raman_active": true, "kinetic_energy": "Te 100%", "motion": "stretches Te–Te symmetrically"}]}, "ground_state": {"method": "r²SCAN+rVV10", "program": "dft", "energy_above_hull_meV_per_atom": 0, "magnetic_order": "none"}, "notes_on_the_results": {"notes": ["The Born charges, as means over directions and each element's atoms, are 1.21 for Cs and −0.80 for Te. A line's dipole needn't follow from the mean Born charges, since their principal values run from 0.89 to 1.46 for Cs and from −3.39 to 2.96 for Te."]}, "run_times": {"this_property": ["r²SCAN+rVV10 finite-difference Γ-point phonons with their ground state (10 atoms, 60 k-points): 8 s on one H100 GPU.", "r²SCAN DFPT permittivity and Born charges with their ground state (10 atoms, 60 k-points, 84-point k-mesh for the density and further k-points of its own for the field's response): 3.6 min on 4 vCPUs (AMD EPYC 9R45).", "Together these used 14 vCPU-minutes and 8 s of an H100."]}}